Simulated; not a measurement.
{"material": "ScGe on H-terminated diamond(110)", "family": "contacts to diamond", "design": {"semiconductor": "diamond", "face": "(110)", "contact": "ScGe", "termination": "H"}, "name": "ScGe on H-terminated diamond(110)", "semiconductor": "diamond", "semiconductor_face": "(110)", "contact": "ScGe", "contact_structure": "CrB type", "contact_space_group": "Cmcm", "spin": "none, so any magnetic order is left out", "terminating_element": "H", "segregated_element": null, "method": "Periodic cells of alternating semiconductor and contact, each with two interfaces and its own orientation of the contact, which takes the strain. The learned potential PET-MAD chose each cell's endings and arrangement. Our DFT code then relaxed all but the semiconductor's middle in r²SCAN (PAW, 480 eV). A barrier joins r²SCAN's Fermi level to the bulk's HSE06 band edges through the electrostatic potential in that middle, with spin–orbit coupling in the valence edge. It and the interface energy are means of the cell's two interfaces. The interface energy is against the bulk semiconductor and the strained contact, whose strain energy is the learned potential's, at the chemical potentials given, which are in the middle of any range that is left free, and against the pure element for any added atoms. That with no reservoir has each cell at the potentials that favour it least, of those that the two crystals allow. A relaxation has settled once its forces are under 0.12 eV/Å and the next step promises under 0.03 eV, or once they are under 0.35 eV/Å and two steps have gained under 0.03 eV.", "check_against_measurements": {"summary": "This method failed its comparison with measurements on such contacts. Against published hole barriers of 38 contacts on bare or terminated diamond, it was 0.62 eV off (root mean square), and 0.31 eV too high on average. The difference between two contacts or terminations was 0.66 eV off, which ties with the 0.67 eV of predicting none. Compounds and interface energies are unchecked. That comparison came before terminated faces were made to keep their order, and a rerun of most of those cases was no better. The calculated gap is 5.30 eV, against a measured 5.47 (as quoted by Baumann and Nemanich, Journal of Applied Physics 83, 2072, 1998). So these values are this method's, and aren't known to be a real contact's.", "properties": {}}, "notes": ["every interface is clean and at 0 K; the search lets the outer 3 to 4 Å of each crystal mix, which for a reactive metal can take up most or all of the contact, as that may be only 11 Å thick", "the search is short and can miss the lowest arrangement, and the barriers have no image lowering or band bending", "the k-mesh is shifted to leave out the zone's centre, so states at a band's very edge aren't sampled; a negative barrier means that the Fermi level lies in the band, and its size is rough", "VASP supplied the band edges' small steps from the k-mesh to the true extrema, and the spin–orbit shift", "each face has one terminating atom for each of its outer atoms, and the search favoured arrangements that keep that layer on it under the contact"], "caution": "Some of these results are doubtful; see the notes after them.", "electron_barrier_eV": 4.9, "hole_barrier_eV": 0.4, "hse06_band_gap_eV": 5.3, "interface_energy_J_per_m2": 0.15, "interface_energy_with_no_reservoir_J_per_m2": 0.15, "values_are": "means over the cells", "cells_without_a_result": 0, "barrier_standard_error_eV": 0.1, "barrier_standard_error_is": "from the 0.14 eV by which such a contact's cells usually scatter", "chemical_potentials_against_the_elements_eV": {"C": 0.0, "Sc": -0.91, "Ge": -0.91}, "cells": [{"contact_face": "(111)", "contact_strains_percent": [0.2, -6.7], "area_angstrom2": 53.8, "formula": "C180H24Ge20Sc20", "electron_barrier_eV": 4.9, "hole_barrier_eV": 0.4, "interface_energy_J_per_m2": 0.16, "k_mesh": [4, 4, 1], "largest_force_eV_per_angstrom": 0.198, "relaxation_settled": true, "thickest_mixed_layer_angstrom": 0.0, "contact_atoms": 40, "contact_atoms_over_3.6_angstrom_from_the_semiconductors": 40, "structure_from_the_learned_potential": {"lattice_angstrom": [[-5.035, 3.561, 0.0], [-5.035, -7.121, 0.0], [4.215, 1.24, 37.187]], "species": ["Sc", "Sc", "Ge", "Ge", "Sc", "Sc", "Ge", "Ge", "Sc", "Sc", "Ge", "Ge", "H", "H", "H", "H", "H", "H", "H", "H", "H", "H", "H", "H", "C", "C", "C", "C", "C", "C", "C", "C", "C", "C", "C", "C", "C", "C", "C", "C", "C", "C", "C", "C", "C", "C", "C", "C", "C", "C", "C", "C", "C", "C", "C", "C", "C", "C", "C", "C", "C", "C", "C", "C", "C", "C", "C", "C", "C", "C", "C", "C", "C", "C", "C", "C", "C", "C", "C", "C", "C", "C", "C", "C", "C", "C", "C", "C", "C", "C", "C", "C", "C", "C", "C", "C", "C", "C", "C", "C", "C", "C", "C", "C", "C", "C", "C", "C", "C", "C", "C", "C", "C", "C", "C", "C", "C", "C", "C", "C", "C", "C", "C", "C", "C", "C", "C", "C", "C", "C", "C", "C", "C", "C", "C", "C", "C", "C", "C", "C", "C", "C", "C", "C", "C", "C", "C", "C", "C", "C", "C", "C", "C", "C", "C", "C", "C", "C", "C", "C", "C", "C", "C", "C", "C", "C", "C", "C", "C", "C", "C", "C", "C", "C", "C", "C", "C", "C", "C", "C", "C", "C", "C", "C", "C", "C", "C", "C", "C", "C", "C", "C", "C", "C", "C", "C", "C", "C", "C", "C", "C", "C", "C", "C", "H", "H", "H", "H", "H", "H", "H", "H", "H", "H", "H", "H", "Ge", "Ge", "Sc", "Sc", "Ge", "Ge", "Sc", "Sc", "Ge", "Sc", "Ge", "Sc", "Sc", "Sc", "Ge", "Ge", "Ge", "Ge", "Sc", "Sc", "Sc", "Sc", "Ge", "Ge", "Ge", "Ge", "Sc", "Sc"], "cartesian_positions_angstrom": [[-4.603, 1.231, -16.146], [-4.602, -4.111, -16.147], [-5.04, -6.804, -16.113], [-5.039, -1.463, -16.109], [-6.914, -5.441, -14.204], [-6.916, -0.098, -14.201], [-6.394, -2.773, -14.07], [-1.361, -0.992, -14.06], [-9.044, -3.109, -13.596], [-4.011, -1.33, -13.582], [-4.454, 1.277, -13.244], [-4.459, -4.068, -13.243], [-6.292, 1.21, -10.338], [-2.528, -0.324, -10.327], [-5.036, 3.237, -10.335], [-5.031, -3.881, -10.331], [-6.298, -2.36, -10.338], [-3.783, 1.207, -10.328], [-7.544, -3.881, -10.331], [-7.562, -0.315, -10.328], [-6.286, -5.913, -10.326], [-5.046, -0.305, -10.323], [-8.814, -2.351, -10.329], [-3.791, -2.368, -10.321], [-1.26, -1.768, -9.414], [-5.038, 2.651, -9.411], [-2.522, -0.914, -9.406], [-3.779, 1.796, -9.408], [-6.3, -1.767, -9.418], [-5.044, -0.907, -9.41], [-5.037, -4.466, -9.409], [-7.557, -0.908, -9.411], [-7.555, -4.47, -9.409], [-6.294, -5.322, -9.407], [-3.785, -1.763, -9.409], [-3.781, -5.322, -9.407], [-5.038, -7.12, -8.181], [-6.298, 0.886, -8.178], [-1.262, 0.885, -8.178], [-2.522, 0.002, -8.178], [-3.78, 0.888, -8.176], [-2.522, -3.558, -8.181], [-5.038, 0.004, -8.178], [-3.779, -2.674, -8.179], [-7.555, -3.556, -8.181], [-6.296, -2.674, -8.181], [-8.815, -2.675, -8.178], [-5.037, -3.557, -8.179], [-3.783, -1.782, -6.921], [-5.038, 2.672, -6.921], [-6.297, -5.34, -6.921], [-1.26, -1.781, -6.92], [-6.298, -1.783, -6.921], [-2.522, -0.894, -6.92], [-7.555, -0.889, -6.921], [-3.78, 1.78, -6.918], [-3.778, -5.342, -6.92], [-5.041, -0.891, -6.921], [-7.557, -4.449, -6.922], [-5.037, -4.45, -6.92], [-3.778, -2.67, -5.663], [-7.556, -3.56, -5.663], [-2.519, 0.002, -5.664], [-6.295, 0.888, -5.663], [-2.52, -3.559, -5.663], [-5.038, -7.12, -5.662], [-5.037, -0.0, -5.664], [-3.779, 0.889, -5.662], [-8.815, -2.671, -5.662], [-6.296, -2.672, -5.663], [-1.261, 0.89, -5.663], [-5.037, -3.559, -5.663], [-7.555, -0.89, -4.405], [-2.518, -0.89, -4.406], [-5.036, 2.67, -4.405], [-7.553, -4.451, -4.405], [-5.036, -0.89, -4.405], [-3.776, 1.779, -4.405], [-3.777, -1.782, -4.405], [-1.26, -1.782, -4.404], [-5.038, -4.449, -4.404], [-6.296, -1.781, -4.404], [-3.779, -5.341, -4.405], [-6.294, -5.342, -4.404], [-7.553, -3.561, -3.147], [-3.777, 0.89, -3.147], [-5.036, -3.561, -3.147], [-1.259, 0.89, -3.147], [-5.036, 0.0, -3.147], [-6.294, -2.67, -3.147], [-7.553, 0.0, -3.147], [-8.812, -2.67, -3.147], [-2.518, 0.0, -3.147], [-3.777, -2.67, -3.147], [-5.036, 3.561, -3.147], [-6.294, 0.89, -3.147], [-6.294, -1.78, -1.888], [-7.553, -4.451, -1.888], [-3.777, -1.78, -1.888], [-5.036, -4.451, -1.888], [-3.777, 1.78, -1.888], [-5.036, -0.89, -1.888], [-1.259, -1.78, -1.888], [-7.553, -0.89, -1.888], [-6.294, -5.341, -1.888], [-2.518, -0.89, -1.888], [-8.812, -1.78, -1.888], [-5.036, 2.67, -1.888], [-5.036, 0.0, -0.629], [-6.294, -2.67, -0.629], [-2.518, 0.0, -0.629], [-3.777, -2.67, -0.629], [-7.553, -3.561, -0.629], [-3.777, 0.89, -0.629], [-5.036, 3.561, -0.629], [-6.294, 0.89, -0.629], [-5.036, -3.561, -0.629], [-1.259, 0.89, -0.629], [-7.553, 0.0, -0.629], [-8.812, -2.67, -0.629], [-3.777, 1.78, 0.629], [-5.036, -0.89, 0.629], [-6.294, -5.341, 0.629], [-2.518, -0.89, 0.629], [-6.294, -1.78, 0.629], [-7.553, -4.451, 0.629], [-8.812, -1.78, 0.629], [-5.036, 2.67, 0.629], [-3.777, -1.78, 0.629], [-5.036, -4.451, 0.629], [-6.294, 1.78, 0.629], [-7.553, -0.89, 0.629], [-7.553, -3.561, 1.888], [-3.777, 0.89, 1.888], [-5.036, -3.561, 1.888], [-1.259, 0.89, 1.888], [-5.036, 0.0, 1.888], [-6.294, -2.67, 1.888], [-7.553, 0.0, 1.888], [-8.812, -2.67, 1.888], [-2.518, 0.0, 1.888], [-3.777, -2.67, 1.888], [-5.036, 3.561, 1.888], [-6.294, 0.89, 1.888], [-6.294, -1.78, 3.147], [-7.553, -4.451, 3.147], [-3.777, -1.78, 3.147], [-5.036, -4.451, 3.147], [-3.777, 1.78, 3.147], [-5.036, -0.89, 3.147], [-6.294, 1.78, 3.147], [-7.553, -0.89, 3.147], [-6.294, -5.341, 3.147], [-2.518, -0.89, 3.147], [-8.812, -1.78, 3.147], [-5.036, 2.67, 3.147], [-5.033, -3.561, 4.403], [-2.513, -3.56, 4.404], [-3.773, -2.672, 4.404], [-7.549, -3.561, 4.402], [-6.289, 0.89, 4.404], [-5.03, -7.119, 4.403], [-2.516, 0.001, 4.404], [-5.031, -0.001, 4.404], [-1.256, 0.889, 4.403], [-8.806, -2.67, 4.403], [-3.774, 0.891, 4.402], [-6.292, -2.671, 4.404], [-6.287, 1.778, 5.663], [-5.029, 2.671, 5.66], [-3.767, -1.779, 5.66], [-2.508, -0.888, 5.662], [-7.546, -0.892, 5.662], [-5.028, -0.892, 5.659], [-6.286, -1.78, 5.66], [-7.548, -4.451, 5.661], [-8.806, -1.78, 5.661], [-3.771, 1.779, 5.662], [-5.029, -4.451, 5.662], [-6.289, -5.34, 5.662], [-6.282, 0.887, 6.925], [-3.768, -2.672, 6.922], [-5.023, 0.0, 6.919], [-6.287, -2.672, 6.919], [-8.802, -2.671, 6.923], [-3.765, 0.887, 6.923], [-10.06, -3.559, 6.922], [-7.545, -3.559, 6.922], [-2.506, 0.002, 6.924], [-7.542, 0.002, 6.923], [-6.283, -6.232, 6.923], [-5.028, -3.558, 6.922], [-5.021, -0.911, 8.148], [-5.027, -4.472, 8.149], [-6.281, -1.764, 8.152], [-3.76, -1.764, 8.155], [-5.022, 2.657, 8.155], [-6.28, 1.802, 8.152], [-3.767, -5.321, 8.152], [-7.542, -4.47, 8.152], [-3.765, 1.801, 8.151], [-7.541, -0.91, 8.153], [-2.504, -0.905, 8.158], [-6.285, -5.322, 8.155], [-5.024, -3.868, 9.062], [-5.019, -0.317, 9.066], [-8.804, -2.362, 9.064], [-6.275, -2.354, 9.071], [-6.276, 1.204, 9.068], [-2.507, -0.315, 9.078], [-3.758, -2.352, 9.077], [-5.019, 3.249, 9.074], [-7.545, -0.312, 9.07], [-3.768, 1.212, 9.073], [-6.281, -5.92, 9.073], [-7.545, -3.88, 9.073], [-4.657, 3.185, 12.005], [-4.651, -2.153, 12.017], [-5.1, -4.893, 12.344], [-5.103, 0.448, 12.362], [-2.718, 1.892, 12.816], [-2.721, -3.45, 12.836], [-7.231, -2.563, 12.971], [-2.195, -0.779, 12.977], [-4.071, -4.762, 14.874], [-9.543, -3.894, 14.911], [-4.07, 0.578, 14.88], [-4.508, -2.112, 14.917], [-6.656, 0.296, 15.596], [-6.657, -5.046, 15.59], [-2.036, -0.605, 15.737], [-7.074, -2.386, 15.734], [-3.461, -1.908, 17.529], [-8.497, -3.688, 17.527], [-3.893, 0.756, 17.635], [-3.894, -4.585, 17.633], [-6.038, -2.18, 18.32], [-1.001, -0.4, 18.322], [-6.468, 0.483, 18.426], [-6.469, -4.858, 18.424], [-7.893, -0.82, 20.218], [-2.856, 0.96, 20.22], [-3.275, -1.72, 20.361], [-8.31, -3.5, 20.362]]}, "structure_relaxed_in_r2scan": {"lattice_angstrom": [[-5.035, 3.561, 0.0], [-5.035, -7.121, 0.0], [4.169, 1.215, 37.225]], "species": ["Sc", "Sc", "Ge", "Ge", "Sc", "Sc", "Ge", "Ge", "Sc", "Sc", "Ge", "Ge", "H", "H", "H", "H", "H", "H", "H", "H", "H", "H", "H", "H", "C", "C", "C", "C", "C", "C", "C", "C", "C", "C", "C", "C", "C", "C", "C", "C", "C", "C", "C", "C", "C", "C", "C", "C", "C", "C", "C", "C", "C", "C", "C", "C", "C", "C", "C", "C", "C", "C", "C", "C", "C", "C", "C", "C", "C", "C", "C", "C", "C", "C", "C", "C", "C", "C", "C", "C", "C", "C", "C", "C", "C", "C", "C", "C", "C", "C", "C", "C", "C", "C", "C", "C", "C", "C", "C", "C", "C", "C", "C", "C", "C", "C", "C", "C", "C", "C", "C", "C", "C", "C", "C", "C", "C", "C", "C", "C", "C", "C", "C", "C", "C", "C", "C", "C", "C", "C", "C", "C", "C", "C", "C", "C", "C", "C", "C", "C", "C", "C", "C", "C", "C", "C", "C", "C", "C", "C", "C", "C", "C", "C", "C", "C", "C", "C", "C", "C", "C", "C", "C", "C", "C", "C", "C", "C", "C", "C", "C", "C", "C", "C", "C", "C", "C", "C", "C", "C", "C", "C", "C", "C", "C", "C", "C", "C", "C", "C", "C", "C", "C", "C", "C", "C", "C", "C", "C", "C", "C", "C", "C", "C", "H", "H", "H", "H", "H", "H", "H", "H", "H", "H", "H", "H", "Ge", "Ge", "Sc", "Sc", "Ge", "Ge", "Sc", "Sc", "Ge", "Sc", "Ge", "Sc", "Sc", "Sc", "Ge", "Ge", "Ge", "Ge", "Sc", "Sc", "Sc", "Sc", "Ge", "Ge", "Ge", "Ge", "Sc", "Sc"], "cartesian_positions_angstrom": [[-4.598, 1.222, -16.169], [-4.598, -4.118, -16.168], [-5.034, -6.815, -16.095], [-5.034, -1.475, -16.095], [-6.902, -5.432, -14.244], [-6.903, -0.092, -14.245], [-6.394, -2.753, -13.994], [-1.359, -0.973, -13.992], [-9.066, -3.117, -13.578], [-4.031, -1.338, -13.576], [-4.462, 1.274, -13.246], [-4.463, -4.067, -13.244], [-6.29, 1.204, -10.332], [-2.519, -0.315, -10.325], [-5.045, 3.242, -10.338], [-5.047, -3.873, -10.333], [-6.3, -2.359, -10.337], [-3.792, 1.207, -10.33], [-7.567, -3.881, -10.328], [-7.558, -0.319, -10.334], [-6.303, -5.907, -10.333], [-5.048, -0.311, -10.336], [-8.823, -2.347, -10.332], [-3.789, -2.358, -10.333], [-1.265, -1.762, -9.417], [-5.043, 2.649, -9.419], [-2.527, -0.912, -9.41], [-3.786, 1.799, -9.414], [-6.302, -1.765, -9.42], [-5.048, -0.906, -9.419], [-5.044, -4.467, -9.418], [-7.558, -0.91, -9.415], [-7.563, -4.473, -9.409], [-6.302, -5.32, -9.411], [-3.79, -1.759, -9.416], [-3.784, -5.317, -9.411], [-5.042, -7.12, -8.189], [-6.302, 0.887, -8.186], [-1.265, 0.884, -8.184], [-2.526, 0.004, -8.18], [-3.784, 0.888, -8.186], [-2.525, -3.557, -8.185], [-5.043, 0.004, -8.186], [-3.786, -2.675, -8.188], [-7.562, -3.553, -8.184], [-6.299, -2.674, -8.188], [-8.822, -2.672, -8.184], [-5.043, -3.561, -8.184], [-3.785, -1.779, -6.927], [-5.042, 2.672, -6.922], [-6.303, -5.341, -6.923], [-1.265, -1.779, -6.924], [-6.302, -1.783, -6.924], [-2.525, -0.892, -6.921], [-7.558, -0.889, -6.922], [-3.782, 1.781, -6.924], [-3.782, -5.34, -6.92], [-5.045, -0.888, -6.924], [-7.559, -4.449, -6.924], [-5.043, -4.452, -6.92], [-3.78, -2.669, -5.668], [-7.556, -3.561, -5.666], [-2.521, 0.0, -5.665], [-6.299, 0.891, -5.666], [-2.522, -3.56, -5.663], [-5.038, -7.122, -5.661], [-5.04, 0.0, -5.664], [-3.781, 0.891, -5.665], [-8.814, -2.67, -5.663], [-6.299, -2.669, -5.662], [-1.262, 0.89, -5.666], [-5.039, -3.559, -5.664], [-7.555, -0.89, -4.406], [-2.52, -0.89, -4.406], [-5.04, 2.668, -4.404], [-7.557, -4.45, -4.406], [-5.037, -0.889, -4.406], [-3.78, 1.781, -4.406], [-3.779, -1.779, -4.408], [-1.263, -1.78, -4.407], [-5.039, -4.451, -4.406], [-6.295, -1.778, -4.404], [-3.779, -5.338, -4.405], [-6.298, -5.34, -4.407], [-7.553, -3.561, -3.147], [-3.777, 0.89, -3.147], [-5.036, -3.561, -3.147], [-1.259, 0.89, -3.147], [-5.036, 0.0, -3.147], [-6.294, -2.67, -3.147], [-7.553, 0.0, -3.147], [-8.812, -2.67, -3.147], [-2.518, 0.0, -3.147], [-3.777, -2.67, -3.147], [-5.036, 3.561, -3.147], [-6.294, 0.89, -3.147], [-6.294, -1.78, -1.888], [-7.553, -4.451, -1.888], [-3.777, -1.78, -1.888], [-5.036, -4.451, -1.888], [-3.777, 1.78, -1.888], [-5.036, -0.89, -1.888], [-1.259, -1.78, -1.888], [-7.553, -0.89, -1.888], [-6.294, -5.341, -1.888], [-2.518, -0.89, -1.888], [-8.812, -1.78, -1.888], [-5.036, 2.67, -1.888], [-5.036, 0.0, -0.629], [-6.294, -2.67, -0.629], [-2.518, 0.0, -0.629], [-3.777, -2.67, -0.629], [-7.553, -3.561, -0.629], [-3.777, 0.89, -0.629], [-5.036, 3.561, -0.629], [-6.294, 0.89, -0.629], [-5.036, -3.561, -0.629], [-1.259, 0.89, -0.629], [-7.553, 0.0, -0.629], [-8.812, -2.67, -0.629], [-3.777, 1.78, 0.629], [-5.036, -0.89, 0.629], [-6.294, -5.341, 0.629], [-2.518, -0.89, 0.629], [-6.294, -1.78, 0.629], [-7.553, -4.451, 0.629], [-8.812, -1.78, 0.629], [-5.036, 2.67, 0.629], [-3.777, -1.78, 0.629], [-5.036, -4.451, 0.629], [-6.294, 1.78, 0.629], [-7.553, -0.89, 0.629], [-7.553, -3.561, 1.888], [-3.777, 0.89, 1.888], [-5.036, -3.561, 1.888], [-1.259, 0.89, 1.888], [-5.036, 0.0, 1.888], [-6.294, -2.67, 1.888], [-7.553, 0.0, 1.888], [-8.812, -2.67, 1.888], [-2.518, 0.0, 1.888], [-3.777, -2.67, 1.888], [-5.036, 3.561, 1.888], [-6.294, 0.89, 1.888], [-6.294, -1.78, 3.147], [-7.553, -4.451, 3.147], [-3.777, -1.78, 3.147], [-5.036, -4.451, 3.147], [-3.777, 1.78, 3.147], [-5.036, -0.89, 3.147], [-6.294, 1.78, 3.147], [-7.553, -0.89, 3.147], [-6.294, -5.341, 3.147], [-2.518, -0.89, 3.147], [-8.812, -1.78, 3.147], [-5.036, 2.67, 3.147], [-5.035, -3.561, 4.407], [-2.517, -3.56, 4.406], [-3.776, -2.672, 4.405], [-7.553, -3.561, 4.408], [-6.295, 0.892, 4.408], [-5.036, -7.119, 4.404], [-2.517, 0.003, 4.406], [-5.036, 0.002, 4.407], [-1.259, 0.892, 4.407], [-8.812, -2.671, 4.406], [-3.777, 0.891, 4.408], [-6.293, -2.671, 4.407], [-6.293, 1.78, 5.668], [-5.034, 2.673, 5.662], [-3.772, -1.782, 5.663], [-2.515, -0.888, 5.666], [-7.552, -0.887, 5.665], [-5.031, -0.89, 5.666], [-6.293, -1.78, 5.667], [-7.549, -4.451, 5.666], [-8.808, -1.782, 5.666], [-3.775, 1.781, 5.667], [-5.032, -4.45, 5.667], [-6.29, -5.343, 5.666], [-6.291, 0.886, 6.93], [-3.774, -2.673, 6.925], [-5.032, 0.005, 6.928], [-6.293, -2.676, 6.928], [-8.811, -2.675, 6.928], [-3.774, 0.889, 6.931], [-10.068, -3.558, 6.924], [-7.552, -3.558, 6.928], [-2.516, 0.007, 6.928], [-7.551, 0.007, 6.926], [-6.29, -6.235, 6.928], [-5.032, -3.555, 6.928], [-5.031, -0.914, 8.152], [-5.032, -4.468, 8.159], [-6.292, -1.761, 8.156], [-3.774, -1.763, 8.154], [-5.037, 2.654, 8.153], [-6.294, 1.803, 8.156], [-3.771, -5.322, 8.158], [-7.552, -4.468, 8.163], [-3.778, 1.802, 8.161], [-7.549, -0.906, 8.156], [-2.517, -0.91, 8.154], [-6.292, -5.324, 8.162], [-5.03, -3.868, 9.075], [-5.03, -0.324, 9.074], [-8.807, -2.36, 9.073], [-6.287, -2.354, 9.071], [-6.299, 1.213, 9.077], [-2.515, -0.319, 9.073], [-3.777, -2.352, 9.072], [-5.034, 3.246, 9.069], [-7.547, -0.314, 9.074], [-3.774, 1.208, 9.078], [-6.299, -5.925, 9.076], [-7.558, -3.871, 9.077], [-4.632, 3.195, 11.996], [-4.631, -2.146, 11.994], [-5.062, -4.875, 12.325], [-5.062, 0.465, 12.33], [-2.698, 1.881, 12.738], [-2.699, -3.46, 12.744], [-7.226, -2.561, 12.994], [-2.191, -0.78, 12.994], [-4.059, -4.738, 14.844], [-9.53, -3.875, 14.917], [-4.059, 0.602, 14.846], [-4.495, -2.095, 14.917], [-6.656, 0.324, 15.576], [-6.656, -5.016, 15.575], [-2.021, -0.579, 15.746], [-7.057, -2.359, 15.745], [-3.47, -1.918, 17.536], [-8.506, -3.698, 17.535], [-3.895, 0.749, 17.624], [-3.895, -4.592, 17.623], [-6.062, -2.183, 18.35], [-1.026, -0.403, 18.351], [-6.486, 0.484, 18.438], [-6.486, -4.857, 18.438], [-7.936, -0.856, 20.228], [-2.9, 0.924, 20.228], [-3.302, -1.76, 20.398], [-8.338, -3.54, 20.398]]}}, {"contact_face": "(111)", "contact_strains_percent": [0.2, -6.7], "area_angstrom2": 53.8, "formula": "C180H24Ge20Sc20", "electron_barrier_eV": 4.9, "hole_barrier_eV": 0.4, "interface_energy_J_per_m2": 0.15, "k_mesh": [4, 4, 1], "largest_force_eV_per_angstrom": 0.157, "relaxation_settled": true, "thickest_mixed_layer_angstrom": 0.0, "contact_atoms": 40, "contact_atoms_over_3.6_angstrom_from_the_semiconductors": 40, "structure_from_the_learned_potential": {"lattice_angstrom": [[5.035, 3.561, 0.0], [-5.035, 7.121, 0.0], [-0.926, -1.856, 37.164]], "species": ["Sc", "Sc", "Ge", "Ge", "Sc", "Sc", "Ge", "Ge", "Sc", "Sc", "Ge", "Ge", "H", "H", "H", "H", "H", "H", "H", "H", "H", "H", "H", "H", "C", "C", "C", "C", "C", "C", "C", "C", "C", "C", "C", "C", "C", "C", "C", "C", "C", "C", "C", "C", "C", "C", "C", "C", "C", "C", "C", "C", "C", "C", "C", "C", "C", "C", "C", "C", "C", "C", "C", "C", "C", "C", "C", "C", "C", "C", "C", "C", "C", "C", "C", "C", "C", "C", "C", "C", "C", "C", "C", "C", "C", "C", "C", "C", "C", "C", "C", "C", "C", "C", "C", "C", "C", "C", "C", "C", "C", "C", "C", "C", "C", "C", "C", "C", "C", "C", "C", "C", "C", "C", "C", "C", "C", "C", "C", "C", "C", "C", "C", "C", "C", "C", "C", "C", "C", "C", "C", "C", "C", "C", "C", "C", "C", "C", "C", "C", "C", "C", "C", "C", "C", "C", "C", "C", "C", "C", "C", "C", "C", "C", "C", "C", "C", "C", "C", "C", "C", "C", "C", "C", "C", "C", "C", "C", "C", "C", "C", "C", "C", "C", "C", "C", "C", "C", "C", "C", "C", "C", "C", "C", "C", "C", "C", "C", "C", "C", "C", "C", "C", "C", "C", "C", "C", "C", "C", "C", "C", "C", "C", "C", "H", "H", "H", "H", "H", "H", "H", "H", "H", "H", "H", "H", "Ge", "Ge", "Sc", "Sc", "Ge", "Ge", "Sc", "Sc", "Ge", "Ge", "Sc", "Sc", "Sc", "Sc", "Ge", "Ge", "Ge", "Ge", "Sc", "Sc", "Sc", "Sc", "Ge", "Ge", "Ge", "Ge", "Sc", "Sc"], "cartesian_positions_angstrom": [[-0.573, 10.244, -16.131], [-0.572, 4.903, -16.13], [2.069, 4.43, -16.102], [-2.966, 6.21, -16.1], [-1.063, 7.528, -14.192], [-1.065, 2.186, -14.189], [-3.758, 7.93, -14.043], [1.277, 6.154, -14.034], [1.841, 3.422, -13.577], [-3.195, 5.204, -13.572], [-0.594, 4.754, -13.234], [-0.592, 10.096, -13.231], [1.253, 1.212, -10.334], [0.005, 10.361, -10.333], [-2.519, 6.811, -10.326], [-0.002, 6.802, -10.335], [-1.256, 4.767, -10.333], [3.782, 4.762, -10.324], [2.519, 6.799, -10.333], [1.246, 4.76, -10.319], [2.525, 3.256, -10.315], [-1.261, 8.325, -10.328], [-0.019, 3.251, -10.33], [1.25, 8.321, -10.326], [1.256, 1.802, -9.41], [-2.52, 6.211, -9.411], [2.519, 2.649, -9.404], [1.256, 5.358, -9.403], [2.515, 6.214, -9.408], [-0.005, 2.657, -9.412], [-1.261, 1.8, -9.41], [-0.0, 6.214, -9.415], [-1.258, 8.916, -9.41], [-0.0, 9.774, -9.411], [-3.777, 5.361, -9.41], [-1.26, 5.357, -9.413], [-2.524, 7.125, -8.182], [1.252, 0.885, -8.184], [2.516, 3.567, -8.181], [-0.001, 7.122, -8.183], [1.256, 8.009, -8.181], [-2.52, 3.567, -8.181], [-1.262, 8.008, -8.18], [1.258, 4.443, -8.177], [-0.002, 3.564, -8.178], [-1.26, 4.45, -8.181], [-0.006, 0.002, -8.182], [3.772, 4.449, -8.18], [-2.52, 6.231, -6.922], [-0.001, 2.669, -6.921], [-0.003, 9.793, -6.921], [0.001, 6.226, -6.926], [2.514, 2.673, -6.925], [1.257, 1.778, -6.927], [-1.262, 5.342, -6.924], [1.26, 5.338, -6.919], [-1.261, 1.781, -6.921], [-3.778, 5.342, -6.922], [2.515, 6.234, -6.922], [-1.262, 8.902, -6.92], [2.516, 3.563, -5.662], [-1.26, 4.453, -5.664], [-0.002, 3.558, -5.662], [-2.519, 7.122, -5.662], [1.255, 4.447, -5.66], [-0.004, 0.005, -5.663], [-3.78, 8.01, -5.665], [3.773, 4.452, -5.66], [1.256, 8.009, -5.664], [-0.002, 7.118, -5.665], [-2.519, 3.565, -5.663], [-1.26, 8.01, -5.663], [2.518, 2.671, -4.403], [-1.261, 5.342, -4.402], [2.514, 6.231, -4.409], [-0.001, 2.669, -4.402], [0.001, 9.793, -4.406], [1.26, 1.781, -4.406], [1.256, 5.341, -4.404], [-2.521, 6.231, -4.403], [-3.778, 5.339, -4.407], [-0.002, 6.231, -4.401], [-1.259, 8.901, -4.404], [-1.262, 1.782, -4.401], [-2.518, 7.121, -3.147], [1.259, 8.011, -3.147], [2.518, 3.561, -3.147], [-3.777, 8.011, -3.147], [0.0, 3.561, -3.147], [3.777, 4.451, -3.147], [0.0, 7.121, -3.147], [-1.259, 4.451, -3.147], [0.0, 0.0, -3.147], [-1.259, 8.011, -3.147], [-2.518, 3.561, -3.147], [1.259, 4.451, -3.147], [-1.259, 8.902, -1.888], [-2.518, 6.231, -1.888], [3.777, 5.341, -1.888], [2.518, 2.67, -1.888], [1.259, 5.341, -1.888], [0.0, 2.67, -1.888], [-3.777, 5.341, -1.888], [0.0, 6.231, -1.888], [1.259, 1.78, -1.888], [0.0, 9.792, -1.888], [-1.259, 5.341, -1.888], [2.518, 6.231, -1.888], [0.0, 0.0, -0.629], [-1.259, 8.011, -0.629], [0.0, 3.561, -0.629], [3.777, 4.451, -0.629], [-2.518, 3.561, -0.629], [1.259, 4.451, -0.629], [-2.518, 7.121, -0.629], [1.259, 8.011, -0.629], [2.518, 3.561, -0.629], [1.259, 0.89, -0.629], [0.0, 7.121, -0.629], [-1.259, 4.451, -0.629], [1.259, 1.78, 0.629], [0.0, 9.792, 0.629], [1.259, 5.341, 0.629], [0.0, 2.67, 0.629], [-1.259, 5.341, 0.629], [2.518, 6.231, 0.629], [-1.259, 8.902, 0.629], [-2.518, 6.231, 0.629], [-1.259, 1.78, 0.629], [2.518, 2.67, 0.629], [-3.777, 5.341, 0.629], [0.0, 6.231, 0.629], [2.518, 3.561, 1.888], [1.259, 0.89, 1.888], [-2.518, 3.561, 1.888], [1.259, 4.451, 1.888], [0.0, 7.121, 1.888], [-1.259, 4.451, 1.888], [0.0, 0.0, 1.888], [-1.259, 8.011, 1.888], [0.0, 3.561, 1.888], [3.777, 4.451, 1.888], [-2.518, 7.121, 1.888], [1.259, 8.011, 1.888], [-1.259, 1.78, 3.147], [2.518, 2.67, 3.147], [-1.259, 5.341, 3.147], [2.518, 6.231, 3.147], [-3.777, 5.341, 3.147], [0.0, 6.231, 3.147], [1.259, 1.78, 3.147], [0.0, 9.792, 3.147], [1.259, 5.341, 3.147], [0.0, 2.67, 3.147], [-1.259, 8.902, 3.147], [-2.518, 6.231, 3.147], [-2.514, 7.122, 4.403], [2.523, 3.56, 4.405], [0.0, -0.0, 4.404], [0.002, 3.563, 4.403], [-1.254, 8.009, 4.402], [1.264, 4.45, 4.403], [-1.257, 4.45, 4.404], [-3.775, 8.01, 4.403], [1.262, 8.01, 4.404], [2.52, 7.12, 4.406], [0.004, 7.121, 4.405], [3.779, 4.453, 4.407], [-1.255, 8.9, 5.659], [-2.515, 6.229, 5.66], [2.521, 2.665, 5.66], [0.003, 9.789, 5.662], [0.005, 2.672, 5.662], [1.261, 1.78, 5.661], [1.263, 5.336, 5.664], [-1.255, 5.343, 5.661], [2.52, 6.228, 5.665], [-3.773, 5.343, 5.66], [0.005, 6.226, 5.66], [3.781, 5.347, 5.664], [-1.253, 8.007, 6.92], [-3.771, 8.005, 6.918], [1.265, 4.445, 6.927], [0.005, 7.124, 6.92], [2.524, 3.565, 6.921], [3.781, 4.448, 6.922], [0.005, 3.565, 6.925], [-2.513, 7.124, 6.921], [-1.254, 4.446, 6.922], [5.039, 3.564, 6.923], [1.262, 8.008, 6.921], [2.522, 7.127, 6.926], [1.263, 1.795, 8.148], [-1.254, 8.92, 8.149], [1.269, 5.358, 8.157], [0.01, 6.212, 8.151], [2.522, 2.653, 8.153], [0.006, 9.774, 8.153], [0.004, 2.653, 8.153], [-2.512, 6.209, 8.152], [-1.253, 1.795, 8.157], [2.527, 6.213, 8.154], [-1.248, 5.355, 8.155], [-3.771, 5.357, 8.152], [2.52, 6.818, 9.065], [-1.244, 8.312, 9.06], [0.011, 10.37, 9.069], [0.01, 3.25, 9.068], [1.27, 4.764, 9.074], [0.019, 6.8, 9.071], [-2.514, 6.805, 9.069], [1.255, 1.202, 9.066], [3.786, 4.755, 9.071], [2.521, 3.247, 9.073], [1.259, 8.313, 9.063], [-1.241, 4.762, 9.074], [0.606, 1.489, 12.008], [0.6, 6.833, 12.004], [-1.827, 2.828, 12.35], [-1.826, 8.171, 12.358], [3.769, 3.665, 12.824], [-1.265, 5.444, 12.827], [-3.959, 5.842, 12.963], [1.075, 4.06, 12.963], [2.984, 5.375, 14.872], [-2.051, 7.155, 14.877], [0.593, 1.341, 14.911], [0.593, 6.682, 14.909], [-1.455, 9.686, 15.587], [-1.455, 4.345, 15.587], [-3.845, 5.633, 15.726], [1.191, 3.853, 15.726], [-4.6, 7.407, 17.524], [0.435, 5.626, 17.523], [-1.945, 6.924, 17.63], [3.091, 5.144, 17.629], [1.038, 2.804, 18.311], [1.038, 8.145, 18.312], [-1.344, 9.446, 18.416], [-1.344, 4.104, 18.416], [2.935, 4.099, 20.212], [-2.101, 5.879, 20.212], [-4.488, 7.163, 20.357], [0.547, 5.382, 20.358]]}, "structure_relaxed_in_r2scan": {"lattice_angstrom": [[5.035, 3.561, 0.0], [-5.035, 7.121, 0.0], [-0.922, -1.83, 37.212]], "species": ["Sc", "Sc", "Ge", "Ge", "Sc", "Sc", "Ge", "Ge", "Sc", "Sc", "Ge", "Ge", "H", "H", "H", "H", "H", "H", "H", "H", "H", "H", "H", "H", "C", "C", "C", "C", "C", "C", "C", "C", "C", "C", "C", "C", "C", "C", "C", "C", "C", "C", "C", "C", "C", "C", "C", "C", "C", "C", "C", "C", "C", "C", "C", "C", "C", "C", "C", "C", "C", "C", "C", "C", "C", "C", "C", "C", "C", "C", "C", "C", "C", "C", "C", "C", "C", "C", "C", "C", "C", "C", "C", "C", "C", "C", "C", "C", "C", "C", "C", "C", "C", "C", "C", "C", "C", "C", "C", "C", "C", "C", "C", "C", "C", "C", "C", "C", "C", "C", "C", "C", "C", "C", "C", "C", "C", "C", "C", "C", "C", "C", "C", "C", "C", "C", "C", "C", "C", "C", "C", "C", "C", "C", "C", "C", "C", "C", "C", "C", "C", "C", "C", "C", "C", "C", "C", "C", "C", "C", "C", "C", "C", "C", "C", "C", "C", "C", "C", "C", "C", "C", "C", "C", "C", "C", "C", "C", "C", "C", "C", "C", "C", "C", "C", "C", "C", "C", "C", "C", "C", "C", "C", "C", "C", "C", "C", "C", "C", "C", "C", "C", "C", "C", "C", "C", "C", "C", "C", "C", "C", "C", "C", "C", "H", "H", "H", "H", "H", "H", "H", "H", "H", "H", "H", "H", "Ge", "Ge", "Sc", "Sc", "Ge", "Ge", "Sc", "Sc", "Ge", "Ge", "Sc", "Sc", "Sc", "Sc", "Ge", "Ge", "Ge", "Ge", "Sc", "Sc", "Sc", "Sc", "Ge", "Ge", "Ge", "Ge", "Sc", "Sc"], "cartesian_positions_angstrom": [[-0.582, 10.249, -16.168], [-0.582, 4.908, -16.168], [2.056, 4.438, -16.101], [-2.98, 6.218, -16.1], [-1.058, 7.52, -14.242], [-1.059, 2.178, -14.243], [-3.737, 7.928, -14.003], [1.298, 6.149, -13.994], [1.844, 3.446, -13.583], [-3.192, 5.228, -13.581], [-0.585, 4.762, -13.254], [-0.585, 10.105, -13.251], [1.238, 1.201, -10.329], [-0.015, 10.365, -10.329], [-2.519, 6.806, -10.329], [-0.012, 6.8, -10.328], [-1.257, 4.768, -10.326], [3.776, 4.761, -10.329], [2.521, 6.805, -10.327], [1.248, 4.765, -10.329], [2.518, 3.251, -10.329], [-1.26, 8.329, -10.325], [-0.012, 3.248, -10.327], [1.242, 8.325, -10.328], [1.249, 1.799, -9.412], [-2.522, 6.211, -9.411], [2.51, 2.651, -9.413], [1.254, 5.359, -9.412], [2.515, 6.21, -9.409], [-0.007, 2.653, -9.41], [-1.262, 1.796, -9.412], [-0.006, 6.211, -9.408], [-1.265, 8.921, -9.408], [-0.009, 9.776, -9.409], [-3.785, 5.362, -9.41], [-1.263, 5.357, -9.407], [-2.523, 7.126, -8.182], [1.254, 0.888, -8.181], [2.512, 3.563, -8.183], [-0.006, 7.126, -8.182], [1.255, 8.007, -8.182], [-2.522, 3.564, -8.181], [-1.264, 8.008, -8.181], [1.251, 4.448, -8.181], [-0.008, 3.564, -8.181], [-1.265, 4.446, -8.18], [-0.004, 0.005, -8.179], [3.772, 4.448, -8.18], [-2.522, 6.231, -6.922], [-0.004, 2.67, -6.922], [-0.004, 9.792, -6.923], [-0.005, 6.231, -6.922], [2.513, 2.67, -6.922], [1.254, 1.78, -6.921], [-1.263, 5.339, -6.923], [1.255, 5.342, -6.921], [-1.264, 1.781, -6.922], [-3.781, 5.341, -6.922], [2.514, 6.232, -6.922], [-1.263, 8.902, -6.922], [2.516, 3.56, -5.664], [-1.261, 4.45, -5.663], [-0.003, 3.561, -5.663], [-2.521, 7.123, -5.664], [1.258, 4.45, -5.664], [-0.003, -0.0, -5.663], [-3.78, 8.01, -5.663], [3.774, 4.45, -5.663], [1.255, 8.011, -5.662], [-0.004, 7.122, -5.663], [-2.521, 3.562, -5.663], [-1.262, 8.011, -5.664], [2.516, 2.671, -4.406], [-1.262, 5.342, -4.405], [2.515, 6.23, -4.405], [-0.002, 2.67, -4.404], [-0.004, 9.79, -4.405], [1.257, 1.781, -4.406], [1.255, 5.341, -4.405], [-2.521, 6.233, -4.406], [-3.779, 5.342, -4.403], [-0.003, 6.231, -4.404], [-1.263, 8.901, -4.404], [-1.26, 1.781, -4.405], [-2.518, 7.121, -3.147], [1.259, 8.011, -3.147], [2.518, 3.561, -3.147], [-3.777, 8.011, -3.147], [0.0, 3.561, -3.147], [3.777, 4.451, -3.147], [0.0, 7.121, -3.147], [-1.259, 4.451, -3.147], [0.0, 0.0, -3.147], [-1.259, 8.011, -3.147], [-2.518, 3.561, -3.147], [1.259, 4.451, -3.147], [-1.259, 8.902, -1.888], [-2.518, 6.231, -1.888], [3.777, 5.341, -1.888], [2.518, 2.67, -1.888], [1.259, 5.341, -1.888], [0.0, 2.67, -1.888], [-3.777, 5.341, -1.888], [0.0, 6.231, -1.888], [1.259, 1.78, -1.888], [0.0, 9.792, -1.888], [-1.259, 5.341, -1.888], [2.518, 6.231, -1.888], [0.0, 0.0, -0.629], [-1.259, 8.011, -0.629], [0.0, 3.561, -0.629], [3.777, 4.451, -0.629], [-2.518, 3.561, -0.629], [1.259, 4.451, -0.629], [-2.518, 7.121, -0.629], [1.259, 8.011, -0.629], [2.518, 3.561, -0.629], [1.259, 0.89, -0.629], [0.0, 7.121, -0.629], [-1.259, 4.451, -0.629], [1.259, 1.78, 0.629], [0.0, 9.792, 0.629], [1.259, 5.341, 0.629], [0.0, 2.67, 0.629], [-1.259, 5.341, 0.629], [2.518, 6.231, 0.629], [-1.259, 8.902, 0.629], [-2.518, 6.231, 0.629], [-1.259, 1.78, 0.629], [2.518, 2.67, 0.629], [-3.777, 5.341, 0.629], [0.0, 6.231, 0.629], [2.518, 3.561, 1.888], [1.259, 0.89, 1.888], [-2.518, 3.561, 1.888], [1.259, 4.451, 1.888], [0.0, 7.121, 1.888], [-1.259, 4.451, 1.888], [0.0, 0.0, 1.888], [-1.259, 8.011, 1.888], [0.0, 3.561, 1.888], [3.777, 4.451, 1.888], [-2.518, 7.121, 1.888], [1.259, 8.011, 1.888], [-1.259, 1.78, 3.147], [2.518, 2.67, 3.147], [-1.259, 5.341, 3.147], [2.518, 6.231, 3.147], [-3.777, 5.341, 3.147], [0.0, 6.231, 3.147], [1.259, 1.78, 3.147], [0.0, 9.792, 3.147], [1.259, 5.341, 3.147], [0.0, 2.67, 3.147], [-1.259, 8.902, 3.147], [-2.518, 6.231, 3.147], [-2.517, 7.121, 4.405], [2.519, 3.559, 4.407], [0.0, -0.002, 4.407], [0.002, 3.561, 4.406], [-1.257, 8.011, 4.406], [1.261, 4.451, 4.406], [-1.258, 4.45, 4.405], [-3.777, 8.01, 4.405], [1.26, 8.012, 4.407], [2.518, 7.121, 4.406], [0.001, 7.121, 4.406], [3.778, 4.45, 4.406], [-1.26, 8.898, 5.669], [-2.517, 6.233, 5.667], [2.518, 2.671, 5.668], [-0.001, 9.792, 5.668], [0.001, 2.672, 5.666], [1.259, 1.778, 5.666], [1.262, 5.339, 5.666], [-1.259, 5.339, 5.666], [2.521, 6.23, 5.665], [-3.776, 5.341, 5.668], [0.001, 6.23, 5.665], [3.779, 5.338, 5.667], [-1.257, 8.006, 6.931], [-3.775, 8.008, 6.928], [1.261, 4.447, 6.929], [0.002, 7.124, 6.927], [2.519, 3.564, 6.931], [3.777, 4.447, 6.929], [0.002, 3.564, 6.93], [-2.518, 7.124, 6.932], [-1.257, 4.448, 6.931], [5.036, 3.566, 6.93], [1.26, 8.008, 6.929], [2.52, 7.124, 6.928], [1.26, 1.797, 8.158], [-1.259, 8.92, 8.16], [1.261, 5.357, 8.16], [0.003, 6.21, 8.155], [2.517, 2.65, 8.162], [-0.002, 9.777, 8.163], [0.004, 2.651, 8.158], [-2.521, 6.21, 8.161], [-1.254, 1.797, 8.161], [2.521, 6.209, 8.156], [-1.258, 5.364, 8.159], [-3.78, 5.359, 8.159], [2.514, 6.808, 9.072], [-1.252, 8.32, 9.076], [-0.0, 10.37, 9.081], [0.012, 3.242, 9.076], [1.256, 4.765, 9.078], [0.007, 6.804, 9.072], [-2.518, 6.805, 9.078], [1.257, 1.206, 9.075], [3.788, 4.761, 9.078], [2.514, 3.244, 9.08], [1.253, 8.325, 9.075], [-1.253, 4.772, 9.077], [0.599, 1.477, 11.995], [0.598, 6.82, 11.994], [-1.83, 2.795, 12.327], [-1.83, 8.137, 12.332], [3.752, 3.656, 12.754], [-1.283, 5.434, 12.747], [-3.96, 5.842, 12.987], [1.073, 4.061, 12.987], [2.994, 5.362, 14.845], [-2.042, 7.143, 14.848], [0.597, 1.331, 14.913], [0.597, 6.672, 14.911], [-1.433, 9.68, 15.57], [-1.433, 4.339, 15.568], [-3.829, 5.614, 15.738], [1.206, 3.834, 15.738], [-4.608, 7.414, 17.526], [0.427, 5.633, 17.526], [-1.952, 6.925, 17.62], [3.084, 5.145, 17.619], [1.045, 2.822, 18.336], [1.045, 8.163, 18.336], [-1.334, 9.454, 18.429], [-1.334, 4.114, 18.429], [2.923, 4.135, 20.217], [-2.113, 5.915, 20.218], [-4.509, 7.19, 20.387], [0.527, 5.41, 20.388]]}}], "notes_on_the_results": {"notes": ["at hole barriers under 0.59 eV the Fermi level is inside r²SCAN's own valence band, whose holes may hold the barrier up"]}, "run_times": ["structure search with the learned potential PET-MAD, 4 runs (232 to 264 atoms): 1,233 to 1,695 s each on 16 vCPUs (AMD EPYC, Intel Xeon).", "r²SCAN relaxation in our DFT code, 2 runs (244 atoms): 356 to 534 s each on 16 vCPUs (Intel Xeon).", "r²SCAN single point in our DFT code, 2 runs (244 atoms): 880 to 1,264 s each on 16 vCPUs (Intel Xeon)."]}